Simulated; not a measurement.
{"formula": "K2PtBr6", "space_group": "C2/m", "property": "Bader charges", "method": {"name": "r²SCAN+rVV10, with Bader's analysis of the density", "program": "our DFT code", "known_error": "In our tests on over 100 crystals, our DFT code's and VASP's mean charges of an element differed by 0.01 e in the median, and by about 0.3 e at most, in perchlorates, where our DFT code's match a calculation with all the electrons."}, "notes": ["A Bader charge is not an oxidation state: in a salt it's usually smaller, and in an alloy it also counts how the atoms share the space.", "Our own script averages the atoms' charges, and gives any maximum of the density on a bond between two like atoms of a non-metal or metalloid to those atoms.", "The values leave out spin–orbit coupling.", "The remaining notes are on the crystal's structure and ground state.", "In our tests on compounds of Rh, Ir, Pd, Pt or Au with oxygen or a halogen, the gap in r²SCAN+rVV10 was typically 30 to 50% narrower than HSE06's, which may itself be too wide."], "structure": {"cell": {"a": 12.329, "b": 7.224, "c": 7.405, "beta": 126.14}, "sites": [["K", "4i", 0.2489, 0, 0.7436], ["Pt", "2a", 0, 0, 0], ["Br", "4i", 0.2463, 0, 0.2928], ["Br", "8j", 0.0265, 0.2416, 0.7904]], "relaxed_in": "r²SCAN+rVV10", "starting_structure": "a calculated one from the Open Quantum Materials Database"}, "values": {"mean_charges_e": {"K": 0.87, "Pt": 0.66, "Br": -0.4}, "mean_basin_volumes_Å3": {"K": 21.9, "Pt": 16.0, "Br": 34.4}}, "ground_state": {"method": "r²SCAN+rVV10", "program": "our DFT code", "energy_above_hull_meV_per_atom": 0, "magnetic_order": "none"}, "run_times": {"this_property": ["Our DFT code, r²SCAN+rVV10 single point with Bader charges (9 atoms, 144 k-points): 37 s on 4 vCPUs (Intel Xeon)."]}}